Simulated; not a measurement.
{"formula": "V2WMn", "space_group": "P4/mmm", "property": "relaxed structure and formation energy", "method": {"name": "r²SCAN", "program": "dft", "known_error": "On magnetic metals in our tests, it missed measured formation enthalpies by 0.08 eV per atom and volumes by 2% on average. Its competing phases and elements may have used any of our builds. Put on one zero, their energies agreed within 0.13 meV per atom in nine of ten, but about one magnetic run in fifty ended in another state."}, "notes": ["A learned potential took the relaxation's first steps, and DFT finished it. No distortion of lower symmetry was looked for, except any that an order of spins or orbitals brings, so the crystal may be unstable against one.", "The values with spin–orbit coupling rest on a further run, with no atom moved and the spins started along c. All the others leave it out.", "The hull is built from a list of measured and predicted phases of these elements, in the same method. Most of those were relaxed by a learned potential and then loosely by DFT, which in a few left the potential's cell as it was.", "In our tests the cohesive energies of 22 transition metals missed by 0.4 eV per atom on average, and a compound carries its elements' errors in proportion.", "The states at the Fermi level are averaged over about 0.1 eV.", "The formation energy is relative to bcc V, bcc W and antiferromagnetic δ-Mn (lower in r²SCAN than its usual form).", "r²SCAN can give a metal moments that are too large, or that the real one lacks, and can choose the wrong order."], "values": {"formation_energy_eV_per_atom": -0.104, "energy_above_hull_meV_per_atom": 49, "cohesive_energy_eV_per_atom": 5.24, "band_gap_eV": 0.0, "states_at_fermi_level_per_eV_per_atom": 0.42, "unenhanced_sommerfeld_coefficient_mJ_per_K2_per_mol_of_atoms": 1.0, "density_g_per_cm3": 10.15, "volume_Å3_per_atom": 13.93, "magnetic_order": "antiferromagnetic", "kind_of_order_is_decided_in_this_method": true, "net_moment_μB_per_formula_unit": 0.0, "formation_energy_with_spin_orbit_eV_per_atom": -0.099, "band_gap_with_spin_orbit_eV": 0.0, "states_at_fermi_level_with_spin_orbit_per_eV_per_atom": 0.43, "dimensions_of_bonding": 3, "is_polar": false, "nearest_neighbours_Å": {"V–Mn": 2.61, "V–W": 2.64}, "neighbours": {"V": "4 Mn at 2.61 Å, 4 W at 2.64 Å and 6 V (1 at 2.99, 4 at 3.03 and 1 at 3.07 Å)", "W": "8 V at 2.64 Å, 4 W at 3.03 Å and 2 Mn at 3.03 Å", "Mn": "8 V at 2.61 Å, 4 Mn at 3.03 Å and 2 W at 3.03 Å"}, "lowest_mixture_of_other_formulas": [{"formula": "VMn", "space_group": "Pm-3m", "share_of_atoms": 0.5, "formation_energy_eV_per_atom": -0.224, "structure_is_from": "the Materials Project"}, {"formula": "VW", "space_group": "Imma", "share_of_atoms": 0.5, "formation_energy_eV_per_atom": -0.083, "structure_is_from": "OQMD"}], "energy_above_that_mixture_meV_per_atom": 49}, "structure": {"cell": {"a": 3.031, "c": 6.066}, "sites": [["V", "2g", 0, 0, 0.2534], ["W", "1c", 0.5, 0.5, 0], ["Mn", "1d", 0.5, 0.5, 0.5]], "relaxed_in": "r²SCAN", "before_relaxation": {"source": "a calculated one from the Alexandria database", "space_group": "P4/mmm", "cell": {"a": 2.988, "c": 6.006}, "sites": [["V", "2g", 0, 0, 0.2637], ["W", "1c", 0.5, 0.5, 0], ["Mn", "1d", 0.5, 0.5, 0.5]]}}, "notes_on_the_results": {"notes": ["Another structure of this formula, one built by analogy with a form of V₂CrMn, in space group Fm-3m, lies 24 meV per atom above the crystal."]}, "run_times": {"relaxation_and_ground_state": ["The learned potential PET-OMat, first guess at the structure, which DFT may not use (4 atoms): 9 s on 4 vCPUs (AMD EPYC).", "r²SCAN single point, 6 runs (spin-polarised): from 13 s (4 atoms, 192 k-points) to 9.1 min (8 atoms, 400 k-points, light settings) on 4 vCPUs, summing to 15 min.", "r²SCAN single point (8 atoms, 400 k-points, spin-polarised, light settings): 72 s on 16 vCPUs (AMD EPYC).", "r²SCAN relaxation, 2 runs (4 atoms): 11 s (648 k-points, 6 steps) and 20 s (810 k-points, spin-polarised, 8 steps) on 4 vCPUs.", "r²SCAN relaxation, 2 runs (spin-polarised, 5 steps): 11 s (8 atoms, 324 k-points) and 18 s (4 atoms, 3,872 k-points) on 16 vCPUs (AMD EPYC).", "r²SCAN single point, 16 runs: from 4 s (4 atoms, 810 k-points, light settings) to 44 s (8 atoms, 324 k-points, spin-polarised, light settings) on 4 vCPUs, summing to 4.2 min.", "r²SCAN single point (8 atoms, 400 k-points, spin-polarised, light settings): 14 s on 16 vCPUs (AMD EPYC).", "r²SCAN single point with band energies (8 atoms, 768 k-points, bands at 196 k-points, spin-polarised): 18 s on 16 vCPUs (AMD EPYC).", "r²SCAN single point with density of states (8 atoms, 200 k-points, 1,600-point k-mesh for the density of states, spin-polarised): 11 s on 16 vCPUs (AMD EPYC).", "r²SCAN+SOC single point with density of states (8 atoms, 200 k-points, 1,600-point k-mesh for the density of states): 29 s on 16 vCPUs (AMD EPYC).", "Together these used 2.1 vCPU-hours."]}}